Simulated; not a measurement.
{"formula": "ZrNi2", "space_group": "Fd-3m", "property": "surface energy and work function", "of": {"face": "(1 1 0)", "terminations": ["Ni, with ZrNi at 1.22 Å beneath it as cut", "ZrNi, with Ni at 1.22 Å beneath it as cut"]}, "method": {"name": "r²SCAN on a slab", "program": "dft", "known_error": "In our r²SCAN tests, work functions were 0.2 eV too low on average and up to 0.7 (37 faces of 16 crystals), and five elements' mean surface energies within 21% of measurement; compounds' are untested."}, "notes": ["The slab has no spin, so any moment that Ni would take up at the face is left out.", "The surface stress is rough: in our test on one face of a metal, it went from 0.8 to 1.9 N/m with the mesh and the thickness.", "The cut breaks 41.4 Zr–Ni (2.87 Å), 17.8 Ni–Ni (2.44 Å) and 5.9 Zr–Zr (2.99 Å) bonds per nm², for the two new faces together.", "The slab's two sides differ, so its energy and stress are their means, and any pair of numbers is in the order of the terminations.", "The slab is bare and stoichiometric. A learned potential (PET-OMat) chose its cut and starting positions, from which r²SCAN relaxed it, with its middle held. A reconstruction may have been missed, and no other thickness was tried.", "The remaining notes are on the crystal's structure and ground state.", "A real form can lie above another if it is made at high pressure or temperature. DFT can also misrank two forms, as r²SCAN puts rutile above anatase, and hcp Co above bcc."], "structure": {"origin_choice": 2, "cell": {"a": 6.913}, "sites": [["Zr", "8a", 0.125, 0.125, 0.125], ["Ni", "16d", 0.5, 0.5, 0.5]], "relaxed_in": "r²SCAN", "starting_structure": "a calculated one from the Materials Project", "slab": {"atoms": 30, "thickness_A": 12.2, "surface_cell": {"a": 4.89, "b": 6.91, "gamma": 90.0}}}, "values": {"mean_surface_energy_J_per_m2": 2.23, "work_function_eV": [4.3, 3.58], "mean_tensile_surface_stress_averaged_over_directions_N_per_m": 1.0, "outer_atoms_move_out_from_slab_middle_A": [{"Ni": -0.2}, {"Zr": -0.07, "Ni": -0.36}]}, "ground_state": {"method": "r²SCAN", "program": "dft", "energy_above_hull_meV_per_atom": 56, "magnetic_order": "none"}, "notes_on_the_results": {"notes": ["Another cut of this face gives 2.2 J/m², as the mean of its two sides.", "Another cut of this face gives 2.18 J/m².", "The remaining notes are on the crystal's structure and ground state.", "Another structure of this formula, one from Alexandria in space group Cmcm, lies 40 meV per atom below the crystal."]}, "run_times": {"this_property": ["The learned potential PET-OMat, first guess at the structure, which DFT may not use (6 atoms): 11 s on 4 vCPUs (AMD EPYC).", "The learned potential PET-OMat, screening and relaxations of candidate slabs, 3 runs (at most 112 atoms): from 36 s (1 face) to 3.2 min (7 faces) on 16 vCPUs, summing to 4.7 min.", "r²SCAN relaxation in a fixed cell, 6 runs (cell with vacuum): from 31 s (24 atoms, 64 k-points, 5 steps) to 3.5 min (48 atoms, 40 k-points, 5 steps) on 16 vCPUs (AMD EPYC), summing to 9.9 min.", "r²SCAN single point, 9 runs: from 26 s (12 atoms, 1,216 k-points) to 3.2 min (60 atoms, 48 k-points, cell with vacuum) on 16 vCPUs (AMD EPYC), summing to 13 min.", "r²SCAN single point, 2 runs (6 atoms): 54 s (2,448 k-points) and 85 s (2,592 k-points) on 4 vCPUs (AMD EPYC).", "Together these used 7.4 vCPU-hours.", "These runs were for 6 cuts of its faces together."]}}